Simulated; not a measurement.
{"title": "H₂O breaking the last Si–N back bond of (*N)Si(OH)₃, on amorphous Si₃N₄ with 4.3 NH₂ and 4.3 NH per nm² (after 2 H₂O), at site 1", "sort": "cleavage of the last back bond", "process": "chemical etching, by neutral molecules or atoms in a vacuum, with no ions, light or solvent", "equation": "(*N)Si(OH)₃ + H₂O(g) → *NH + Si(OH)₄(g)", "notation": "A star marks an atom that is bound to the rest of the solid, a dot a dangling bond, and (g) one molecule or atom in the gas.", "surface": "amorphous Si₃N₄ with 4.3 NH₂ and 4.3 NH per nm². On the reacting Si atom, OH took the place of NH₂. The surface had already been through (*N)₃Si(OH) + H₂O(g) → (*N)₂Si(OH)₂ + *NH. Then came (*N)₂Si(OH)₂ + H₂O(g) → (*N)Si(OH)₃ + *NH. Each earlier step gave the lowest such product that a search found, whatever its barrier. The values are those of this slab's site 1 alone, and a glass's other sites can differ widely, even with the same formula.", "molecules": ["H₂O, water"], "series": [{"series": "A molecule breaks one of a surface atom's bonds (the etchant: H₂O; the surface: amorphous Si₃N₄ with 4.3 NH₂ and 4.3 NH per nm²; the site: 1; the bond: to *N (a back bond); the atom's end groups: (OH)₃; the atom's bonds to the solid: 1; the earlier steps: 2 × H₂O)", "what_changes": "the proton's relay", "here": "none"}, {"series": "A molecule breaks one of a surface atom's bonds (the etchant: H₂O; the proton's relay: none; the atom's end groups: (OH)₃; the atom's bonds to the solid: 1; the earlier steps: 2 × H₂O; the kind of bond: one to the solid)", "what_changes": "the surface and its site", "here": "amorphous Si₃N₄ with 4.3 NH₂ and 4.3 NH per nm²; site 1; (*N)Si(OH)₃; bond to *N (a back bond)"}, {"series": "A molecule breaks one of a surface atom's bonds (the etchant: H₂O; the proton's relay: none; the surface: amorphous Si₃N₄ with 4.3 NH₂ and 4.3 NH per nm²; the site: 1; the atom's end groups at first: (OH); the kind of bond: one to the solid; the earlier steps' gas: H₂O)", "what_changes": "the number of earlier steps on that atom", "here": "2, (*N)Si(OH)₃, bond to *N (a back bond)"}], "method": {"slab": "The slab was cut from a glass that learned NEP potentials quenched from the melt, and that r²SCAN+rVV10 relaxed to zero stress. Its lower part is held, and the cut bonds there are capped with H. The learned PET-MAD-S 1.6 annealed both the glass and the slab's top, and r²SCAN+rVV10 then chose among several forms. For this record DFT relaxed all but the 39 held atoms of the slab's 110 (Si₃₁N₄₅H₃₁O₃), in a periodic cell of 10.73 by 10.87 Å at 87° (1.16 nm²) that is 25 Å high. The cell's sides and the held atoms' places were set beforehand, with our DFT code, another plane-wave PAW code.", "dft": "Plane-wave PAW DFT in VASP 6.6.1, with a cutoff of 500 eV, the Γ point alone, Gaussian smearing of 0.01 eV and a dipole correction. Each gas is one molecule in a box, at the same cutoff. The PAW datasets are VASP's H_GW, N_GW_new, O_GW_new and Si, whose projectors are applied in real space on slabs. Structures were converged on r²SCAN+rVV10's own forces, to 0.03 eV/Å unless a doubt says otherwise, by our optimiser, in which a learned potential only chooses the next point. Each energy is then a single point from a fresh start, with its total moment held at a whole number. Where a closed shell on a slab had orbitals that polarise easily, or a narrow gap, a start with opposed moments was tried too, and a triplet if that won, if the gap was narrow or, in r²SCAN+rVV10, if one atom had filled and empty levels close together. A molecule with a small gap was tried at other total moments. Other methods began from r²SCAN+rVV10's moments, and on a slab kept an open shell's total. The lowest state is given, and that search can miss a lower one. The values in HSE06-D3(BJ), rev-vdW-DF2 and RPBE are such single points on r²SCAN+rVV10's structures, and not those methods' own minima or saddles. RPBE has no dispersion term, so can put a state that dispersion binds, as it does a large adsorbed molecule, far too high. Short launches in RPBE start each run, seed its spins, and print the charges of r²SCAN+rVV10's orbitals, which they then hold still. Their energies and forces, of which VASP can warn, aren't used. HSE06's exact exchange is on VASP's coarser grid (PRECFOCK = Fast), which by an estimate puts about 1% of such cases off by 0.02 to 0.05 eV, or over 10% of a small value.", "search": "Paths were searched with the potential PET-MAD (PET-MAD-S 1.6, learned from r²SCAN without spin), with D3(BJ) added. From 1 choice of reacting atoms it relaxed 179 poses with the bonds half made, tried to climb from 26 of them to saddles, and drove the bonds from 16 other starts, and found 37 paths, repeats included. 6 of the lowest paths were then tried in DFT. The record gives one that runs downhill from the gas if there is one, and otherwise the lowest, preferring those without side reactions. Each saddle has a negative curvature in DFT, and was followed down on both sides. A lower path, or another reaction altogether, may exist. Any barrier between the gas and the path's start wasn't searched for in DFT. Beside those counts, a second search from 40 new starts, with another learned potential, offered DFT two further paths. The lowest product was also sought by a second search, from new starts.", "zero_point_terms": "They are harmonic, from the vibrations of 13 atoms at and around the reacting bonds, with all the others held. DFT's are from central differences of 0.03 Å, which soften the turning of an X–H, so that a free H₂'s or HF's reads up to about 200i cm⁻¹. "}, "known_errors": ["Where 17 saddles from the same search were set against experiments, mostly for small molecules on silicon and metals, r²SCAN+rVV10's energy from the gas was off by 0.38 eV on average (70% of their mean size), and too low in 16. Against seven measured activation energies of eliminations from silanes, halodisilanes and germanes in the gas, r²SCAN+rVV10 with zero-point terms was off by 0.18 eV on average (8%), and missed our mark on the changes between like reactions (0.28 eV off, or about 100% of their mean size). On those molecules ωB97M-V (7%) and CCSD(T) (5%) met our marks. The highest step of one atom's removal didn't predict the measured activation energies of eight whole etches of Si and SiO₂, and missed our mark. Three of those, all by halogens or their atoms, had a stage for which no path to a stable product was found, and the other five were off by 0.8 eV on average (about 80%). These checks, and any counts of repeated searches, are from calculations in our DFT code, another code. The quickest 26 of 28 steps that were searched afresh in both codes had the same sort of outcome, though in one a search found only a part of the path. Their r²SCAN+rVV10 barriers and other energies differed by a mean 0.018 eV (under 2%), and by at most 0.05 eV but for two reaction energies (0.13 and 0.28 eV), whose searches probably found different products. The other 2 weren't compared.", "In a random 44 steps with a whole barrier, a harder search from another seed moved that by a mean 0.04 eV (3%), and lowered no highest saddle by over 0.05 eV, but in two it found only a barrier 0.3 or 0.5 eV (5 or 48%) higher. Of eight with a partial or stray path, it lowered one by 1.05 eV (75% of those barriers' mean). Of 11 with no barrier, it gave a saddle in one. ", "Energies are electronic ones, extrapolated to no smearing, with no zero-point, thermal or entropy terms and no spin–orbit coupling. They hold for this slab and coverage, and the slab's size wasn't varied for this case.", "A surface that earlier steps prepared may not be in its lowest form. "], "doubts": ["This is one patch of 1.2 nm² of one glass, whose sites differ from each other and from other patches'. Its top has tetrahedra that share an edge, which may be unusually reactive."], "reacting_bonds": {"mechanism_searched": "The reacting Si atom gains OH, and the N atom from which it parts gains H.", "site_and_mechanism": "directly", "bonds_to_form": ["Si71–O111", "N70–H112"], "bonds_to_break": ["O111–H112", "Si71–N70"]}, "outcome": "Two saddles were found on the path.", "values": [{"quantity": "barrier", "definition": "The energy of saddle 1 less that of the adsorbed complex. It's the path's largest rise from a minimum to a later saddle. The path itself starts 0.37 eV above the latter, and no barrier between those two was calculated.", "eV": {"r²SCAN+rVV10": 1.58, "HSE06-D3(BJ)": 1.67, "rev-vdW-DF2": 1.53, "RPBE": 1.56}, "agreement": "The slab's 3 methods with dispersion span 0.14 eV, or 9% of r²SCAN+rVV10's value.", "zero_point_term_to_add_eV": {"r²SCAN+rVV10": -0.09}}, {"quantity": "saddle's energy from the gas", "definition": "The energy of saddle 1 less that of the reactants apart. It's negative where the saddle lies below the gas's level.", "eV": {"r²SCAN+rVV10": 0.9, "HSE06-D3(BJ)": 1.06, "rev-vdW-DF2": 0.94, "RPBE": 1.43}, "agreement": "The slab's 3 methods with dispersion agree on the sign, and span 0.16 eV, or 18% of r²SCAN+rVV10's value. RPBE, without dispersion, has the same sign as r²SCAN+rVV10.", "zero_point_term_to_add_eV": {"r²SCAN+rVV10": 0.02}}, {"quantity": "reverse barrier", "definition": "The energy of saddle 1 less that of the path's end. It's the largest such rise on the way back from the path's end.", "eV": {"r²SCAN+rVV10": 1.08, "HSE06-D3(BJ)": 1.08, "rev-vdW-DF2": 0.99, "RPBE": 1.42}, "agreement": "The slab's 3 methods with dispersion span 0.09 eV, or 8% of r²SCAN+rVV10's value.", "zero_point_term_to_add_eV": {"r²SCAN+rVV10": -0.05}}, {"quantity": "adsorption energy", "definition": "The energy of the adsorbed complex less that of the reactants apart. It's negative where the gas binds, before it reacts. Only places near the reacting sites were searched.", "eV": {"r²SCAN+rVV10": -0.69, "HSE06-D3(BJ)": -0.61, "rev-vdW-DF2": -0.6, "RPBE": -0.14}, "agreement": "The slab's 3 methods with dispersion agree on the sign, and span 0.09 eV, or 13% of r²SCAN+rVV10's value. RPBE, without dispersion, has the same sign as r²SCAN+rVV10.", "zero_point_term_to_add_eV": {"r²SCAN+rVV10": 0.11}}, {"quantity": "reaction energy", "definition": "The energy of the products apart less that of the reactants apart. It's negative where the step releases energy. The surface after was relaxed from this path's end, and may not be in its lowest form.", "eV": {"r²SCAN+rVV10": 0.54, "HSE06-D3(BJ)": 0.73, "rev-vdW-DF2": 0.57, "RPBE": -0.01}, "agreement": "The slab's 3 methods with dispersion agree on the sign, and span 0.19 eV, or 35% of r²SCAN+rVV10's value.", "zero_point_term_to_add_eV": {"r²SCAN+rVV10": 0.01}}, {"quantity": "reaction energy before anything leaves", "definition": "The energy of the path's end less that of the reactants apart.", "eV": {"r²SCAN+rVV10": -0.18, "HSE06-D3(BJ)": -0.02, "rev-vdW-DF2": -0.05, "RPBE": 0.01}, "agreement": "The slab's 3 methods with dispersion agree on the sign, and span 0.16 eV, or 89% of r²SCAN+rVV10's value.", "zero_point_term_to_add_eV": {"r²SCAN+rVV10": 0.06}}, {"quantity": "desorption energy of what leaves", "definition": "The energy of the products apart less that of the path's end. It includes the surface's relaxation afterwards, and no barrier to it was searched for.", "eV": {"r²SCAN+rVV10": 0.72, "HSE06-D3(BJ)": 0.75, "rev-vdW-DF2": 0.63, "RPBE": -0.02}, "agreement": "The slab's 3 methods with dispersion agree on the sign, and span 0.12 eV, or 17% of r²SCAN+rVV10's value.", "zero_point_term_to_add_eV": {"r²SCAN+rVV10": -0.05}}], "rate_constants": {"about": "log₁₀ of rates in s⁻¹ over one saddle at one site, by harmonic transition-state theory. Each takes its method's energies, and r²SCAN+rVV10's quantum vibrations of the atoms that the zero-point terms cover, with those under 50 cm⁻¹ raised to that. The spread is that of the methods with dispersion. It isn't the whole error, since tunnelling, other paths, anharmonic motion and the other atoms' entropy are left out. None is given where a barrier is too low for the theory, or from a molecule that the method binds by under 3kT. They haven't been checked against measurements, and aren't rates of growth or etching.", "tables": [{"of": "From the gas over saddle 1. It's for a free site and an ideal gas at 1 Torr, and holds while adsorbed molecules mostly desorb again. None is given where they would mostly fill the site.", "rates": [{"celsius": 25, "log10_per_second": {"r²SCAN+rVV10": -13.1, "HSE06-D3(BJ)": -15.9, "rev-vdW-DF2": -13.8, "RPBE": -22.1}, "spread_in_decades": 2.8}, {"celsius": 250, "log10_per_second": {"r²SCAN+rVV10": -6.7, "HSE06-D3(BJ)": -8.2, "rev-vdW-DF2": -7.0, "RPBE": -11.8}, "spread_in_decades": 1.5}, {"celsius": 600, "log10_per_second": {"r²SCAN+rVV10": -3.0, "HSE06-D3(BJ)": -4.0, "rev-vdW-DF2": -3.3, "RPBE": -6.1}, "spread_in_decades": 1.0}]}, {"of": "From the adsorbed complex over saddle 1. The molecule can desorb instead, so this doesn't rank gases by how readily they react.", "rates": [{"celsius": 25, "log10_per_second": {"r²SCAN+rVV10": -12.9, "HSE06-D3(BJ)": -14.3, "rev-vdW-DF2": -12.0, "RPBE": null}, "spread_in_decades": 2.3}, {"celsius": 250, "log10_per_second": {"r²SCAN+rVV10": -2.0, "HSE06-D3(BJ)": -2.8, "rev-vdW-DF2": -1.5, "RPBE": null}, "spread_in_decades": 1.3}, {"celsius": 600, "log10_per_second": {"r²SCAN+rVV10": 3.9, "HSE06-D3(BJ)": 3.4, "rev-vdW-DF2": 4.2, "RPBE": null}, "spread_in_decades": 0.8}]}, {"of": "Backwards from the path's end over saddle 1. The molecule can desorb instead, so this doesn't rank gases by how readily they react.", "rates": [{"celsius": 25, "log10_per_second": {"r²SCAN+rVV10": -6.1, "HSE06-D3(BJ)": -6.1, "rev-vdW-DF2": -4.6, "RPBE": null}, "spread_in_decades": 1.5}, {"celsius": 250, "log10_per_second": {"r²SCAN+rVV10": 1.3, "HSE06-D3(BJ)": 1.2, "rev-vdW-DF2": 2.1, "RPBE": null}, "spread_in_decades": 0.9}, {"celsius": 600, "log10_per_second": {"r²SCAN+rVV10": 5.1, "HSE06-D3(BJ)": 5.1, "rev-vdW-DF2": 5.6, "RPBE": null}, "spread_in_decades": 0.5}]}]}, "notes": ["A separate search over sites and conformers found no product of this equation alone that lies more than 0.05 eV below this path's."], "states": {"about": "All of these are r²SCAN+rVV10's, unless a key names another method. An atom's number is its place in the cell, and a bonded neighbour is any atom within about 1.3 times the sum of the covalent radii, which at a saddle can be a mere contact. Energies count from the surface before the step, with any arriving gas far away. An imaginary wavenumber is from DFT's curvature along a direction that the optimiser's model gave, so its size is roughly a lower limit. Stiff vibrations are the harmonic ones above 1300 cm⁻¹, of the atoms around the reacting bonds alone. A slab's gap and edges are those of the whole thin slab at its k-points, surface states and underside included, so they aren't the material's own. Where a molecule has no bound empty level, its LUMO is a state of its box. The dipole is the whole cell's, and is positive where its positive end is on top. Bader's charges are from VASP's smooth valence density, in basins that critic2 found, and in tests lay up to 0.23 e from those of our DFT code (about 6% of Si's, and 10% of H's). ", "in_order": [{"state": "the surface before the step", "is": "a minimum", "lengths_Å": {"Si71–N70": 1.71}, "stiff_vibrations_per_cm": [3238, 3497, 3847], "bonded_neighbours_Å": {"N70": "Si69 1.71, Si71 1.71, Si60 1.75", "Si71": "O108 1.63, O105 1.64, O103 1.64, N70 1.71"}, "bader_charges_e": {"N70": -2.32, "Si71": 3.2}, "gap_eV": {"r²SCAN+rVV10": 3.98, "HSE06-D3(BJ)": 4.67}, "band_edges_from_the_vacuum_eV": {"r²SCAN+rVV10": {"highest_filled": -5.04, "lowest_empty": -1.06}, "HSE06-D3(BJ)": {"highest_filled": -5.7, "lowest_empty": -1.03}}, "dipole_e_Å": 0.16}, {"state": "the arriving gas", "is": "a molecule of H₂O", "lengths_Å": {"O111–H112": 0.96}, "stiff_vibrations_per_cm": [1629, 3778, 3882], "bonded_neighbours_Å": {"O111": "H112 0.96, H113 0.96", "H112": "O111 0.96"}, "bader_charges_e": {"O111": -1.25, "H112": 0.62}, "homo_lumo_gap_eV": {"r²SCAN+rVV10": 7.19, "HSE06-D3(BJ)": 7.95}}, {"state": "the adsorbed complex", "is": "a minimum off the path, the lowest that was found with the gas whole, which may lie at another site", "energy_eV": -0.69, "lengths_Å": {"O111–H112": 0.98, "H112–O103": 1.83, "O111–H87": 2.19}, "stiff_vibrations_per_cm": [1667, 3146, 3423, 3530, 3711, 3831], "bonded_neighbours_Å": {"H87": "N68 1.01", "O103": "H104 0.96, Si71 1.66", "O111": "H113 0.97, H112 0.98", "H112": "O111 0.98"}, "bader_charges_e": {"H87": 0.48, "O103": -1.46, "O111": -1.33, "H112": 0.67, "sum over the atoms from the gas": -0.03}, "gap_eV": {"r²SCAN+rVV10": 3.99, "HSE06-D3(BJ)": 4.7}, "dipole_e_Å": 0.18}, {"state": "the path's start", "is": "a minimum", "energy_eV": -0.32, "lengths_Å": {"Si71–O111": 3.41, "N70–H112": 3.14, "O111–H112": 0.97, "Si71–N70": 1.72}}, {"state": "saddle 1", "is": "a saddle", "energy_eV": 0.9, "lengths_Å": {"Si71–O111": 1.92, "N70–H112": 1.25, "O111–H112": 1.29, "Si71–N70": 1.84}, "angles_deg": {"H112–O111–Si71": 72, "N70–Si71–O111": 77, "O111–H112–N70": 134, "Si71–N70–H112": 75}, "imaginary_wavenumber_per_cm": 1122, "stiff_vibrations_per_cm": [1485, 1761, 3720, 3791, 3808, 3816], "bonded_neighbours_Å": {"N70": "H112 1.25, Si69 1.75, Si60 1.81, Si71 1.84", "Si71": "O105 1.65, O108 1.66, O103 1.72, O111 1.92, N70 1.84", "O111": "H113 0.97, Si71 1.92", "H112": "N70 1.25"}, "bader_charges_e": {"N70": -2.19, "Si71": 3.2, "O111": -1.36, "H112": 0.55}, "gap_eV": {"r²SCAN+rVV10": 3.92, "HSE06-D3(BJ)": 4.61}, "dipole_e_Å": 0.14}, {"state": "intermediate 1", "is": "a minimum", "energy_eV": 0.02, "lengths_Å": {"Si71–O111": 1.65, "N70–H112": 1.02, "O111–H112": 3.13, "Si71–N70": 1.83}, "other_bonds_since_the_reactants": "Si69–O105 formed"}, {"state": "saddle 2", "is": "a saddle", "energy_eV": 0.35, "lengths_Å": {"Si71–O111": 1.65, "N70–H112": 1.02, "O111–H112": 2.78, "Si71–N70": 1.98}, "angles_deg": {"H112–O111–Si71": 61, "N70–Si71–O111": 99, "O111–H112–N70": 79, "Si71–N70–H112": 104}, "stiff_vibrations_per_cm": [3402, 3705, 3790, 3795, 3822], "bonded_neighbours_Å": {"N70": "H112 1.02, Si69 1.78, Si60 1.82, Si71 1.98", "Si71": "O111 1.65, O103 1.68, O108 1.71, O105 1.75, N70 1.98", "O111": "H113 0.96, Si71 1.65", "H112": "N70 1.02"}, "bader_charges_e": {"N70": -2.0, "Si71": 3.21, "O111": -1.46, "H112": 0.45}, "gap_eV": {"r²SCAN+rVV10": 4.14, "HSE06-D3(BJ)": 4.93}, "dipole_e_Å": -0.21}, {"state": "the path's end", "is": "a minimum", "energy_eV": -0.18, "lengths_Å": {"Si71–O111": 1.63, "N70–H112": 1.02, "O111–H112": 3.08, "Si71–N70": 3.3}, "stiff_vibrations_per_cm": [3430, 3716, 3730, 3817, 3856], "bonded_neighbours_Å": {"N70": "H112 1.02, Si69 1.73, Si60 1.78", "Si71": "O103 1.62, O111 1.63, O108 1.63, O105 1.65", "O111": "H113 0.97, Si71 1.63", "H112": "N70 1.02"}, "bader_charges_e": {"N70": -1.98, "Si71": 3.22, "O111": -1.49, "H112": 0.44}, "gap_eV": {"r²SCAN+rVV10": 3.92, "HSE06-D3(BJ)": 4.58}, "dipole_e_Å": 0.14}, {"state": "the surface after the step", "is": "a minimum", "lengths_Å": {"N70–H112": 1.01}, "stiff_vibrations_per_cm": [3539], "bonded_neighbours_Å": {"N70": "H112 1.01, Si69 1.71, Si60 1.76", "H112": "N70 1.01"}, "bader_charges_e": {"N70": -2.0, "H112": 0.46}, "gap_eV": {"r²SCAN+rVV10": 3.83, "HSE06-D3(BJ)": 4.42}, "band_edges_from_the_vacuum_eV": {"r²SCAN+rVV10": {"highest_filled": -4.64, "lowest_empty": -0.82}, "HSE06-D3(BJ)": {"highest_filled": -5.3, "lowest_empty": -0.88}}, "dipole_e_Å": 0.43}, {"state": "the leaving gas", "is": "a molecule of SiH₄O₄", "lengths_Å": {"Si71–O111": 1.63}, "stiff_vibrations_per_cm": [3854, 3856, 3862, 3863], "bonded_neighbours_Å": {"Si71": "O108 1.63, O103 1.63, O111 1.63, O105 1.63", "O111": "H113 0.96, Si71 1.63"}, "bader_charges_e": {"Si71": 3.23, "O111": -1.45}, "homo_lumo_gap_eV": {"r²SCAN+rVV10": 7.22, "HSE06-D3(BJ)": 7.95}}]}, "structures": {"about": "Positions in Å of the reacting groups and the atoms that hold them, with the vacuum along +z. The minima and saddles are r²SCAN+rVV10's. The slab is periodic in its plane, so two bonded atoms may be printed a cell apart.", "the path's start": "Si60 4.50 10.63 12.23; Si69 2.22 9.35 12.90; N70 3.32 10.50 13.53; Si71 3.84 10.65 15.16; O103 5.47 10.87 15.18; H104 5.84 11.76 15.05; O105 3.55 9.18 15.83; H107 3.61 9.14 16.79; O108 3.15 11.87 15.97; H110 2.17 11.85 15.88; O111 0.52 11.45 15.19; H112 0.67 11.97 14.38; H113 0.58 10.52 14.87", "saddle 1": "Si60 4.50 10.64 12.21; Si69 2.20 9.29 12.89; N70 3.27 10.52 13.53; Si71 3.69 10.82 15.30; O103 5.25 10.09 15.28; H104 5.91 10.73 15.56; O105 3.00 9.77 16.38; H107 3.66 9.16 16.73; O108 4.30 12.33 15.61; H110 3.60 12.98 15.64; O111 1.98 11.65 15.11; H112 2.39 11.30 13.94; H113 1.30 11.00 15.35", "saddle 2": "Si60 4.50 10.64 12.19; Si69 2.20 9.25 12.97; N70 3.23 10.61 13.49; Si71 3.73 10.59 15.41; O103 4.98 10.26 16.48; H104 5.34 11.06 16.86; O105 3.67 8.89 15.04; H107 4.02 8.35 15.75; O108 4.29 12.19 15.21; H110 3.72 12.76 14.68; O111 2.24 10.87 16.08; H112 2.66 11.46 13.40; H113 1.62 10.15 15.93", "the path's end": "Si60 4.47 10.63 12.24; Si69 2.19 9.30 12.91; N70 3.28 10.49 13.55; Si71 4.76 10.62 16.50; O103 5.30 10.90 18.01; H104 4.74 11.42 18.58; O105 5.62 9.36 15.89; H107 5.39 8.51 16.27; O108 5.11 11.91 15.57; H110 4.74 11.88 14.68; O111 3.17 10.27 16.60; H112 2.75 11.35 13.75; H113 2.76 10.15 15.73"}, "run_times": ["relaxations with the learned potential PET-MAD and D3(BJ), 2 runs (104 to 110 atoms): 159 to 569 s each on 8 vCPUs (AMD EPYC).", "r²SCAN+rVV10 relaxation in VASP, with the learned potential PET-MAD choosing the steps, 19 runs (104 to 113 atoms): 166 to 747 s each on 32 vCPUs (AMD EPYC, Intel Xeon).", "r²SCAN+rVV10 single point in VASP, after a rough start in RPBE, 24 runs (104 to 113 atoms): 171 to 278 s each on 32 vCPUs (AMD EPYC, Intel Xeon).", "search for the lowest product with the learned potential PET-MAD and D3(BJ), 3 runs (107 to 113 atoms): 458 to 1,192 s each on 16 vCPUs (AMD EPYC).", "r²SCAN+rVV10 relaxation of a molecule in VASP, with the learned potential PET-MAD choosing the steps, 3 runs (3 to 9 atoms): 79 to 365 s each on 8 vCPUs (AMD EPYC).", "r²SCAN+rVV10 single point of a molecule in VASP, after a rough start in RPBE, 3 runs (3 to 9 atoms): 91 to 159 s each on 8 vCPUs (AMD EPYC).", "search for the step's paths with the learned potential PET-MAD and D3(BJ) (113 atoms): 5,975 s on 16 vCPUs (AMD EPYC).", "starts for a second search with the learned potential PET-MAD and D3(BJ) (113 atoms): 737 s on 8 vCPUs (AMD EPYC).", "searches for saddles and their ends with a learned potential, and not DFT (113 atoms): 65 s on one shared H100.", "single points on a second search's paths with the learned potential PET-MAD and D3(BJ) (113 atoms): 333 s on 4 vCPUs (Intel Xeon).", "r²SCAN+rVV10 search for saddles and their ends in VASP, with the learned potential PET-MAD choosing the steps (113 atoms): 6,077 s on 32 vCPUs (Intel Xeon).", "first guesses at the step's saddles with the learned potential PET-MAD and D3(BJ) (113 atoms): 495 s on 16 vCPUs (AMD EPYC).", "relaxations with a learned potential, and not DFT (104 atoms): 30 s on one shared H100.", "checks of the proposed structures with the learned potential PET-MAD and D3(BJ) (113 atoms): 69 s on 8 vCPUs (AMD EPYC).", "rev-vdW-DF2 single point of a molecule in VASP, after a rough start in RPBE, 2 runs (3 to 9 atoms): 38 to 68 s each on 8 vCPUs (Intel Xeon).", "RPBE single point of a molecule in VASP, after a rough start in RPBE, 2 runs (3 to 9 atoms): 19 to 36 s each on 8 vCPUs (Intel Xeon).", "HSE06-D3(BJ) single point of a molecule in VASP, after a rough start in RPBE, 2 runs (3 to 9 atoms): 25 to 48 s each on 8 vCPUs (Intel Xeon).", "rev-vdW-DF2 single point in VASP, after a rough start in RPBE, 6 runs (104 to 113 atoms): 113 to 206 s each on 16 vCPUs (AMD EPYC, Intel Xeon).", "RPBE single point in VASP, after a rough start in RPBE, 6 runs (104 to 113 atoms): 101 to 194 s each on 16 vCPUs (AMD EPYC).", "HSE06-D3(BJ) single point in VASP, after a rough start in RPBE, 6 runs (104 to 113 atoms): 136 to 309 s each on 32 vCPUs (AMD EPYC, Intel Xeon).", "r²SCAN+rVV10 force constants by finite differences in VASP, 6 runs (104 to 113 atoms): 1,401 to 5,606 s each on 32 vCPUs (AMD EPYC, Intel Xeon).", "r²SCAN+rVV10 force constants by finite differences in VASP, 2 runs (3 to 9 atoms): 425 to 3,617 s each on 8 vCPUs (AMD EPYC, Intel Xeon)."]}